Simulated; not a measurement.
{"formula": "CsVO3", "space_group": "Pbcm", "property": "electric field gradients and quadrupole couplings", "method": {"name": "r²SCAN", "program": "dft", "known_error": "In our tests on 74 crystals, 83 quadrupole couplings of various elements lay typically 10% from the measured ones, and within 25% four times in five, though small ones can be far off."}, "notes": ["The gradients are for atoms at rest. Vzz is the tensor's principal value of largest size. A coupling is the size of eQVzz/h, for the isotope's tabulated quadrupole moment Q (Stone, IAEA, INDC(NDS)-0833, 2021). A site's number counts its element's sites in the structure's order.", "The remaining notes are on the crystal's structure and ground state.", "In a chromate or an alkali metal's vanadate, the gap in r²SCAN can be too wide, as four were by 15 to 23% in our tests."], "caution": "The crystal's structure or ground state is in some doubt; see the notes after the results.", "structure": {"cell": {"a": 5.458, "b": 12.305, "c": 5.783}, "sites": [["Cs", "4d", 0.0859, 0.0977, 0.25], ["V", "4d", 0.4494, 0.8279, 0.25], ["O", "4c", 0.4588, 0.25, 0], ["O", "4d", 0.1514, 0.8471, 0.25], ["O", "4d", 0.4102, 0.4451, 0.25]], "relaxed_in": "r²SCAN", "starting_structure": "a measured one from the Crystallography Open Database"}, "values": {"sites": {"Cs": {"Vzz_1e21_V_per_m2": -2.67, "asymmetry": 0.28, "isotope": "133Cs", "quadrupole_coupling_size_MHz": 0.222, "highest_NQR_line_MHz": 0.047}, "V": {"Vzz_1e21_V_per_m2": -3.82, "asymmetry": 0.79, "Vzz_axis": "at 31° to its shortest bond (to O)", "isotope": "51V", "quadrupole_coupling_size_MHz": 4.8, "highest_NQR_line_MHz": 0.96}, "O1": {"Vzz_1e21_V_per_m2": 3.72, "asymmetry": 0.43, "isotope": "17O", "quadrupole_coupling_size_MHz": 2.3, "highest_NQR_line_MHz": 0.668}, "O2": {"Vzz_1e21_V_per_m2": -3.27, "asymmetry": 0.67, "isotope": "17O", "quadrupole_coupling_size_MHz": 2.03, "highest_NQR_line_MHz": 0.566}, "O3": {"Vzz_1e21_V_per_m2": -3.1, "asymmetry": 0.51, "isotope": "17O", "quadrupole_coupling_size_MHz": 1.92, "highest_NQR_line_MHz": 0.55}}}, "ground_state": {"method": "r²SCAN", "program": "dft", "energy_above_hull_meV_per_atom": 0, "magnetic_order": "none"}, "notes_on_the_results": {"notes": ["By Löwdin's projections, V's d orbitals hold 3.29 electrons, and dxy + dx²−y² − (dxz + dyz)/2 − dz² is −0.23, with z along the axis of Vzz. These counts move charge from anions to cations, so they compare only between sites with like neighbours, and to about 0.03 electron. A positive imbalance makes Vzz more positive, but uneven p orbitals, which aren't counted, often outweigh it.", "The remaining notes are on the crystal's structure and ground state.", "Learned potentials relaxed some other structures of this formula and put them higher, and DFT didn't calculate them, so one may still be lower."]}, "run_times": {"this_property": ["r²SCAN single point with electric field gradients (20 atoms, 100 k-points): 20 s on 4 vCPUs (AMD EPYC).", "r²SCAN single point (20 atoms, 100 k-points): 29 s on 4 vCPUs (AMD EPYC).", "Together these used 3.3 vCPU-minutes."]}}